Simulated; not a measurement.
{"series": "Guests in place of Si at 0.0 and 4.4 Å in CoSi(100)", "what_changes": "the guest", "about": "These values are gathered from the members' own records, and the series may have further members that aren't given here. A pair of members is compared in the methods that have both. The methods disagree on it if two put it in opposite orders, each by more than any stated margin, and it's otherwise too close to tell if one is within that margin. Signs are counted likewise. A percentage is null where the mean size is within the margin. Agreement between methods doesn't show that they're right.", "quantities": [{"quantity": "the formation energy at the inner site, in eV", "methods_and_checks": ["Plane-wave PAW DFT in VASP 6.6.1, with its usual datasets at 450 eV. rev-vdW-DF2 made the structures, from the proposals of the learned potential PET-MAD. RPBE, BEEF-vdW and r²SCAN+rVV10 are single points on those, with all lengths scaled to each one's own lattice. The face is an ideal one, in a small cell with no other defect, and energies are electronic unless they say otherwise. The outer site is that element's outermost, and the inner one the deepest that was calculated on the same sublattice, each with its depth under the face's outermost atoms. B, C, N, O, P, S, the halogens, Ga, As, In and Sb are counted from their hydrides less H2, H from H2, Mn from its free atom, and the rest from their solids. Our check against measurements, mostly quoted ones, had only lone atoms in pure metals, with no halogen and only two on a lattice site. It added the interstitials' zero-point energies. For the deepest H's energy against the enthalpy of solution in the bulk, in 14 cases (H), rev-vdW-DF2 was off by a mean 0.11 eV (24% of their mean size), and by 21% in the changes between them, which met our mark. The first figure is 42% in RPBE, 52% in BEEF-vdW and 23% in r²SCAN+rVV10. For the face's state against the deepest, beside the enthalpy of segregation, in 15 cases (C, S, Si and H), rev-vdW-DF2 was off by a mean 0.29 eV (23% of their mean size), and by 56% in the changes between them, which missed our mark. The first figure is 25% in RPBE, 25% in BEEF-vdW and 30% in r²SCAN+rVV10. Those on a lattice site were off by 0.70 eV (50%) and 0.75 eV (79%), against measurements that we had marked beforehand as weak."], "members": [{"member": "H", "note": "At 0.0 Å the guest lies 1.2 Å off the site, at the side of the vacancy, whose own cost these energies include. At 4.4 Å the guest lies 1.0 Å off the site, at the side of the vacancy, whose own cost these energies include. The clean slab may be a magnet, as its test with spin gave no usable energy. The state at 0.0 Å may be a magnet, as its test with spin gave no usable energy.", "rev-vdW-DF2": 2.05, "RPBE": 2.09, "BEEF-vdW": 2.29, "r²SCAN+rVV10": 2.15}, {"member": "B", "note": "The clean slab may be a magnet, as its test with spin gave no usable energy."}, {"member": "C", "note": "The clean slab may be a magnet, as its test with spin gave no usable energy.", "rev-vdW-DF2": 4.7, "RPBE": 5.16, "BEEF-vdW": 5.01, "r²SCAN+rVV10": 5.23}, {"member": "N", "note": "At 0.0 Å the guest lies 1.0 Å off the site, beside or over the vacancy, rather than in it. The clean slab may be a magnet, as its test with spin gave no usable energy. The state at 3.0 Å may be a magnet, as its test with spin gave no usable energy.", "rev-vdW-DF2": 4.27, "RPBE": 4.73, "BEEF-vdW": 4.58, "r²SCAN+rVV10": 4.79}, {"member": "O", "note": "At 0.0 Å the guest lies 1.3 Å off the site, beside or over the vacancy, rather than in it. At 4.4 Å the guest lies 1.2 Å off the site, beside or over the vacancy, rather than in it. The clean slab may be a magnet, as its test with spin gave no usable energy.", "rev-vdW-DF2": 3.86, "RPBE": 4.27, "BEEF-vdW": 4.13, "r²SCAN+rVV10": 4.12}, {"member": "F", "note": "At 0.0 Å the guest lies 1.5 Å off the site, beside or over the vacancy, rather than in it. The clean slab may be a magnet, as its test with spin gave no usable energy. The state at 0.6 Å isn't the lowest that was found. A structure with the guest over 2.4 Å from the site lies 0.60 eV lower, in rev-vdW-DF2 on the structures' mesh, and such structures weren't sought for themselves.", "rev-vdW-DF2": 4.37, "RPBE": 4.72, "BEEF-vdW": 4.5, "r²SCAN+rVV10": 4.67}, {"member": "Mg", "note": "The clean slab may be a magnet, as its test with spin gave no usable energy.", "rev-vdW-DF2": 1.33, "RPBE": 1.39, "BEEF-vdW": 1.39, "r²SCAN+rVV10": 1.51}, {"member": "Al", "note": "The clean slab may be a magnet, as its test with spin gave no usable energy.", "rev-vdW-DF2": 0.04, "RPBE": 0.05, "BEEF-vdW": 0.03, "r²SCAN+rVV10": 0.05}, {"member": "S", "note": "At 0.0 Å the guest lies 1.2 Å off the site, beside or over the vacancy, rather than in it. The clean slab may be a magnet, as its test with spin gave no usable energy.", "rev-vdW-DF2": 1.82, "RPBE": 2.5, "BEEF-vdW": 2.19, "r²SCAN+rVV10": 2.25}, {"member": "Cl", "note": "At 0.0 Å the guest lies 1.4 Å off the site, beside or over the vacancy, rather than in it. The clean slab may be a magnet, as its test with spin gave no usable energy. The state at 4.4 Å may be a magnet, as its test with spin gave no usable energy.", "rev-vdW-DF2": 4.76, "RPBE": 5.46, "BEEF-vdW": 5.22, "r²SCAN+rVV10": 5.48}, {"member": "Sc", "note": "The clean slab may be a magnet, as its test with spin gave no usable energy."}, {"member": "Ti", "note": "The clean slab may be a magnet, as its test with spin gave no usable energy."}, {"member": "Ni", "note": "The clean slab may be a magnet, as its test with spin gave no usable energy. The state at 0.0 Å is 0.02 eV lower with spin in rev-vdW-DF2, with a moment of 1.8 μB. Every method's energy includes that gain, and the structure wasn't relaxed with it.", "rev-vdW-DF2": 1.58, "RPBE": 1.55, "BEEF-vdW": 1.6, "r²SCAN+rVV10": 1.79}, {"member": "Cu", "note": "The clean slab may be a magnet, as its test with spin gave no usable energy.", "rev-vdW-DF2": 1.63, "RPBE": 1.62, "BEEF-vdW": 1.68, "r²SCAN+rVV10": 1.77}, {"member": "Zn", "note": "The clean slab may be a magnet, as its test with spin gave no usable energy.", "rev-vdW-DF2": 1.19, "RPBE": 1.22, "BEEF-vdW": 1.25, "r²SCAN+rVV10": 1.25}, {"member": "Ga", "note": "The clean slab may be a magnet, as its test with spin gave no usable energy."}, {"member": "Ge", "note": "The clean slab may be a magnet, as its test with spin gave no usable energy."}, {"member": "As", "note": "The clean slab may be a magnet, as its test with spin gave no usable energy."}, {"member": "Br", "note": "At 0.0 Å the guest lies 1.5 Å off the site, beside or over the vacancy, rather than in it. The clean slab may be a magnet, as its test with spin gave no usable energy.", "rev-vdW-DF2": 5.03, "RPBE": 5.71, "BEEF-vdW": 5.45, "r²SCAN+rVV10": 5.87}, {"member": "Zr", "note": "The clean slab may be a magnet, as its test with spin gave no usable energy.", "rev-vdW-DF2": 1.32, "RPBE": 1.38, "BEEF-vdW": 1.4, "r²SCAN+rVV10": 1.68}, {"member": "Nb", "note": "The clean slab may be a magnet, as its test with spin gave no usable energy.", "rev-vdW-DF2": 1.36, "RPBE": 1.35, "BEEF-vdW": 1.41, "r²SCAN+rVV10": 1.61}, {"member": "Mo", "note": "The clean slab may be a magnet, as its test with spin gave no usable energy.", "rev-vdW-DF2": 2.01, "RPBE": 2.0, "BEEF-vdW": 2.07, "r²SCAN+rVV10": 2.31}, {"member": "Ru", "note": "The clean slab may be a magnet, as its test with spin gave no usable energy.", "rev-vdW-DF2": 2.69, "RPBE": 2.62, "BEEF-vdW": 2.68, "r²SCAN+rVV10": 2.99}, {"member": "Rh", "note": "The clean slab may be a magnet, as its test with spin gave no usable energy.", "rev-vdW-DF2": 2.16, "RPBE": 2.1, "BEEF-vdW": 2.19, "r²SCAN+rVV10": 2.44}, {"member": "Pd", "note": "The clean slab may be a magnet, as its test with spin gave no usable energy.", "rev-vdW-DF2": 2.11, "RPBE": 2.1, "BEEF-vdW": 2.25, "r²SCAN+rVV10": 2.44}, {"member": "Ag", "note": "The clean slab may be a magnet, as its test with spin gave no usable energy.", "rev-vdW-DF2": 3.03, "RPBE": 3.1, "BEEF-vdW": 3.26, "r²SCAN+rVV10": 3.43}, {"member": "In", "note": "The clean slab may be a magnet, as its test with spin gave no usable energy.", "rev-vdW-DF2": 0.5, "RPBE": 1.0}, {"member": "Sn", "note": "The clean slab may be a magnet, as its test with spin gave no usable energy.", "rev-vdW-DF2": 2.42, "RPBE": 2.53, "BEEF-vdW": 2.55, "r²SCAN+rVV10": 2.69}, {"member": "Sb", "note": "The clean slab may be a magnet, as its test with spin gave no usable energy.", "rev-vdW-DF2": 1.2, "RPBE": 1.67, "BEEF-vdW": 1.34, "r²SCAN+rVV10": 1.54}, {"member": "I", "note": "At 0.0 Å the guest lies 1.7 Å off the site, beside or over the vacancy, rather than in it. The clean slab may be a magnet, as its test with spin gave no usable energy.", "rev-vdW-DF2": 5.24, "RPBE": 5.91, "BEEF-vdW": 5.56, "r²SCAN+rVV10": 5.98}, {"member": "Hf", "note": "The clean slab may be a magnet, as its test with spin gave no usable energy.", "rev-vdW-DF2": 1.0, "r²SCAN+rVV10": 1.25}, {"member": "Ta", "note": "The clean slab may be a magnet, as its test with spin gave no usable energy.", "rev-vdW-DF2": 1.25, "RPBE": 1.26, "BEEF-vdW": 1.31, "r²SCAN+rVV10": 1.48}, {"member": "W", "note": "The clean slab may be a magnet, as its test with spin gave no usable energy.", "rev-vdW-DF2": 2.09, "RPBE": 2.09, "BEEF-vdW": 2.17, "r²SCAN+rVV10": 2.4}, {"member": "Ir", "note": "The clean slab may be a magnet, as its test with spin gave no usable energy.", "rev-vdW-DF2": 2.5, "RPBE": 2.42, "BEEF-vdW": 2.52, "r²SCAN+rVV10": 2.77}, {"member": "Pt", "note": "The clean slab may be a magnet, as its test with spin gave no usable energy.", "rev-vdW-DF2": 2.12, "RPBE": 2.06, "BEEF-vdW": 2.22, "r²SCAN+rVV10": 2.41}]}, {"quantity": "the energy at the outer site over that at the inner, in eV", "methods_and_checks": ["Plane-wave PAW DFT in VASP 6.6.1, with its usual datasets at 450 eV. rev-vdW-DF2 made the structures, from the proposals of the learned potential PET-MAD. RPBE, BEEF-vdW and r²SCAN+rVV10 are single points on those, with all lengths scaled to each one's own lattice. The face is an ideal one, in a small cell with no other defect, and energies are electronic unless they say otherwise. The outer site is that element's outermost, and the inner one the deepest that was calculated on the same sublattice, each with its depth under the face's outermost atoms. B, C, N, O, P, S, the halogens, Ga, As, In and Sb are counted from their hydrides less H2, H from H2, Mn from its free atom, and the rest from their solids. Our check against measurements, mostly quoted ones, had only lone atoms in pure metals, with no halogen and only two on a lattice site. It added the interstitials' zero-point energies. For the deepest H's energy against the enthalpy of solution in the bulk, in 14 cases (H), rev-vdW-DF2 was off by a mean 0.11 eV (24% of their mean size), and by 21% in the changes between them, which met our mark. The first figure is 42% in RPBE, 52% in BEEF-vdW and 23% in r²SCAN+rVV10. For the face's state against the deepest, beside the enthalpy of segregation, in 15 cases (C, S, Si and H), rev-vdW-DF2 was off by a mean 0.29 eV (23% of their mean size), and by 56% in the changes between them, which missed our mark. The first figure is 25% in RPBE, 25% in BEEF-vdW and 30% in r²SCAN+rVV10. Those on a lattice site were off by 0.70 eV (50%) and 0.75 eV (79%), against measurements that we had marked beforehand as weak."], "members": [{"member": "H", "note": "At 0.0 Å the guest lies 1.2 Å off the site, at the side of the vacancy, whose own cost these energies include. At 4.4 Å the guest lies 1.0 Å off the site, at the side of the vacancy, whose own cost these energies include. The clean slab may be a magnet, as its test with spin gave no usable energy. The state at 0.0 Å may be a magnet, as its test with spin gave no usable energy.", "rev-vdW-DF2": -0.38, "RPBE": -0.43, "BEEF-vdW": -0.57, "r²SCAN+rVV10": -0.37}, {"member": "B", "note": "The clean slab may be a magnet, as its test with spin gave no usable energy.", "RPBE": -0.2, "BEEF-vdW": -0.22, "r²SCAN+rVV10": -0.2}, {"member": "C", "note": "The clean slab may be a magnet, as its test with spin gave no usable energy.", "rev-vdW-DF2": -1.18, "RPBE": -1.31, "BEEF-vdW": -1.37, "r²SCAN+rVV10": -1.37}, {"member": "N", "note": "At 0.0 Å the guest lies 1.0 Å off the site, beside or over the vacancy, rather than in it. The clean slab may be a magnet, as its test with spin gave no usable energy. The state at 3.0 Å may be a magnet, as its test with spin gave no usable energy.", "rev-vdW-DF2": -1.63, "RPBE": -1.72, "BEEF-vdW": -1.77, "r²SCAN+rVV10": -1.81}, {"member": "O", "note": "At 0.0 Å the guest lies 1.3 Å off the site, beside or over the vacancy, rather than in it. At 4.4 Å the guest lies 1.2 Å off the site, beside or over the vacancy, rather than in it. The clean slab may be a magnet, as its test with spin gave no usable energy.", "rev-vdW-DF2": -1.76, "RPBE": -1.93, "BEEF-vdW": -1.98, "r²SCAN+rVV10": -1.83}, {"member": "F", "note": "At 0.0 Å the guest lies 1.5 Å off the site, beside or over the vacancy, rather than in it. The clean slab may be a magnet, as its test with spin gave no usable energy. The state at 0.6 Å isn't the lowest that was found. A structure with the guest over 2.4 Å from the site lies 0.60 eV lower, in rev-vdW-DF2 on the structures' mesh, and such structures weren't sought for themselves.", "rev-vdW-DF2": -2.84, "RPBE": -3.05, "BEEF-vdW": -3.06, "r²SCAN+rVV10": -3.1}, {"member": "Mg", "note": "The clean slab may be a magnet, as its test with spin gave no usable energy.", "rev-vdW-DF2": -0.62, "BEEF-vdW": -0.62, "r²SCAN+rVV10": -0.6}, {"member": "Al", "note": "The clean slab may be a magnet, as its test with spin gave no usable energy.", "rev-vdW-DF2": 0.12, "RPBE": 0.17, "BEEF-vdW": 0.15, "r²SCAN+rVV10": 0.17}, {"member": "S", "note": "At 0.0 Å the guest lies 1.2 Å off the site, beside or over the vacancy, rather than in it. The clean slab may be a magnet, as its test with spin gave no usable energy.", "rev-vdW-DF2": -2.04, "RPBE": -2.21, "BEEF-vdW": -2.21, "r²SCAN+rVV10": -2.33}, {"member": "Cl", "note": "At 0.0 Å the guest lies 1.4 Å off the site, beside or over the vacancy, rather than in it. The clean slab may be a magnet, as its test with spin gave no usable energy. The state at 4.4 Å may be a magnet, as its test with spin gave no usable energy.", "rev-vdW-DF2": -4.38, "RPBE": -4.61, "BEEF-vdW": -4.71, "r²SCAN+rVV10": -5.01}, {"member": "Sc", "note": "The clean slab may be a magnet, as its test with spin gave no usable energy.", "rev-vdW-DF2": -1.07, "r²SCAN+rVV10": -1.31}, {"member": "Ti", "note": "The clean slab may be a magnet, as its test with spin gave no usable energy.", "rev-vdW-DF2": 0.03, "RPBE": 0.0, "BEEF-vdW": -0.01, "r²SCAN+rVV10": -0.06}, {"member": "Ni", "note": "The clean slab may be a magnet, as its test with spin gave no usable energy. The state at 0.0 Å is 0.02 eV lower with spin in rev-vdW-DF2, with a moment of 1.8 μB. Every method's energy includes that gain, and the structure wasn't relaxed with it.", "rev-vdW-DF2": 0.16, "RPBE": 0.06, "BEEF-vdW": 0.01}, {"member": "Cu", "note": "The clean slab may be a magnet, as its test with spin gave no usable energy.", "rev-vdW-DF2": 0.04, "RPBE": -0.06, "BEEF-vdW": -0.12, "r²SCAN+rVV10": 0.1}, {"member": "Zn", "note": "The clean slab may be a magnet, as its test with spin gave no usable energy.", "rev-vdW-DF2": -0.25, "RPBE": -0.32, "r²SCAN+rVV10": -0.17}, {"member": "Ga", "note": "The clean slab may be a magnet, as its test with spin gave no usable energy.", "rev-vdW-DF2": -0.43, "RPBE": -0.47, "BEEF-vdW": -0.53, "r²SCAN+rVV10": -0.37}, {"member": "Ge", "note": "The clean slab may be a magnet, as its test with spin gave no usable energy.", "RPBE": -0.79, "BEEF-vdW": -0.85}, {"member": "As", "note": "The clean slab may be a magnet, as its test with spin gave no usable energy.", "rev-vdW-DF2": -1.49, "RPBE": -1.53, "BEEF-vdW": -1.57, "r²SCAN+rVV10": -1.63}, {"member": "Br", "note": "At 0.0 Å the guest lies 1.5 Å off the site, beside or over the vacancy, rather than in it. The clean slab may be a magnet, as its test with spin gave no usable energy.", "rev-vdW-DF2": -5.01, "RPBE": -5.19, "BEEF-vdW": -5.3, "r²SCAN+rVV10": -5.75}, {"member": "Zr", "note": "The clean slab may be a magnet, as its test with spin gave no usable energy.", "rev-vdW-DF2": -1.32, "RPBE": -1.3, "BEEF-vdW": -1.34, "r²SCAN+rVV10": -1.64}, {"member": "Nb", "note": "The clean slab may be a magnet, as its test with spin gave no usable energy.", "rev-vdW-DF2": -0.35, "RPBE": -0.37, "r²SCAN+rVV10": -0.57}, {"member": "Mo", "note": "The clean slab may be a magnet, as its test with spin gave no usable energy.", "rev-vdW-DF2": -0.07, "BEEF-vdW": -0.14, "r²SCAN+rVV10": -0.23}, {"member": "Ru", "note": "The clean slab may be a magnet, as its test with spin gave no usable energy.", "rev-vdW-DF2": -0.44, "RPBE": -0.53, "BEEF-vdW": -0.59, "r²SCAN+rVV10": -0.61}, {"member": "Rh", "note": "The clean slab may be a magnet, as its test with spin gave no usable energy.", "rev-vdW-DF2": -0.43}, {"member": "Pd", "note": "The clean slab may be a magnet, as its test with spin gave no usable energy.", "rev-vdW-DF2": -0.63, "RPBE": -0.79, "r²SCAN+rVV10": -0.74}, {"member": "Ag", "note": "The clean slab may be a magnet, as its test with spin gave no usable energy.", "rev-vdW-DF2": -1.19, "RPBE": -1.39, "BEEF-vdW": -1.52, "r²SCAN+rVV10": -1.31}, {"member": "In", "note": "The clean slab may be a magnet, as its test with spin gave no usable energy.", "rev-vdW-DF2": -1.91, "RPBE": -1.96, "BEEF-vdW": -2.07, "r²SCAN+rVV10": -2.02}, {"member": "Sn", "note": "The clean slab may be a magnet, as its test with spin gave no usable energy.", "rev-vdW-DF2": -2.18, "RPBE": -2.17, "BEEF-vdW": -2.28, "r²SCAN+rVV10": -2.31}, {"member": "Sb", "note": "The clean slab may be a magnet, as its test with spin gave no usable energy.", "rev-vdW-DF2": -2.76, "RPBE": -2.73, "BEEF-vdW": -2.79, "r²SCAN+rVV10": -2.99}, {"member": "I", "note": "At 0.0 Å the guest lies 1.7 Å off the site, beside or over the vacancy, rather than in it. The clean slab may be a magnet, as its test with spin gave no usable energy.", "rev-vdW-DF2": -5.64, "RPBE": -5.73, "BEEF-vdW": -5.79, "r²SCAN+rVV10": -6.26}, {"member": "Hf", "note": "The clean slab may be a magnet, as its test with spin gave no usable energy.", "rev-vdW-DF2": -0.85, "RPBE": -0.86, "BEEF-vdW": -0.86}, {"member": "Ta", "note": "The clean slab may be a magnet, as its test with spin gave no usable energy.", "rev-vdW-DF2": -0.12, "RPBE": -0.13, "BEEF-vdW": -0.12, "r²SCAN+rVV10": -0.28}, {"member": "W", "note": "The clean slab may be a magnet, as its test with spin gave no usable energy.", "rev-vdW-DF2": 0.17, "RPBE": 0.14, "BEEF-vdW": 0.15, "r²SCAN+rVV10": 0.05}, {"member": "Ir", "note": "The clean slab may be a magnet, as its test with spin gave no usable energy.", "rev-vdW-DF2": -0.47, "RPBE": -0.57, "BEEF-vdW": -0.64, "r²SCAN+rVV10": -0.61}, {"member": "Pt", "note": "The clean slab may be a magnet, as its test with spin gave no usable energy.", "rev-vdW-DF2": -0.71, "RPBE": -0.85, "r²SCAN+rVV10": -0.85}]}]}